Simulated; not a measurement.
{"formula": "Ti4CoN2", "space_group": "Cmcm", "property": "relaxed structure and formation energy", "method": {"name": "r²SCAN", "program": "dft", "known_error": "On magnetic metals in our tests, it missed measured formation enthalpies by 0.08 eV per atom and volumes by 2% on average. Its competing phases and elements may have used one too. Put on one zero, their energies agreed within 0.13 meV per atom in nine of ten, but about one magnetic run in fifty ended in another state."}, "notes": ["A learned potential took the relaxation's first steps, and DFT finished it. No distortion of lower symmetry was looked for, except any that an order of spins or orbitals brings, so the crystal may be unstable against one.", "The hull is built from a list of measured and predicted phases of these elements, in the same method. Most of those were relaxed by a learned potential and then loosely by DFT, which in a few left the potential's cell as it was.", "In our tests the cohesive energies of 22 transition metals missed by 0.4 eV per atom on average, and a compound carries its elements' errors in proportion.", "The states at the Fermi level are averaged over about 0.1 eV.", "A label such as Ti1 counts that element's sites, in the structure's order.", "Our list of phases has no other structure of this formula, so none was compared.", "r²SCAN can give a metal moments that are too large, or that the real one lacks, and can choose the wrong order."], "structure": {"cell": {"a": 3.002, "b": 10.154, "c": 10.747}, "sites": [["Ti", "4a", 0, 0, 0], ["Ti", "4c", 0, 0.4283, 0.25], ["Ti", "8f", 0, 0.2671, 0.61], ["Co", "4c", 0, 0.1103, 0.25], ["N", "8f", 0, 0.3656, 0.0594]], "relaxed_in": "r²SCAN", "before_relaxation": {"source": "a calculated one from the Alexandria database", "space_group": "Cmcm", "cell": {"a": 3.022, "b": 10.169, "c": 10.796}, "sites": [["Ti", "4a", 0, 0, 0], ["Ti", "4c", 0, 0.4295, 0.25], ["Ti", "8f", 0, 0.2675, 0.6095], ["Co", "4c", 0, 0.1094, 0.25], ["N", "8f", 0, 0.3657, 0.0601]]}}, "values": {"formation_energy_eV_per_atom": -1.293, "energy_above_hull_meV_per_atom": 21, "cohesive_energy_eV_per_atom": 6.01, "band_gap_eV": 0.0, "states_at_fermi_level_per_eV_per_atom": 0.42, "unenhanced_sommerfeld_coefficient_mJ_per_K2_per_mol_of_atoms": 0.99, "density_g_per_cm3": 5.65, "volume_Å3_per_atom": 11.7, "magnetic_order": "antiferromagnetic", "kind_of_order_is_decided_in_this_method": true, "net_moment_μB_per_formula_unit": 0.0, "dimensions_of_bonding": 3, "is_polar": false, "nearest_neighbours_Å": {"Ti–N": 2.08, "Ti–Co": 2.38}, "neighbours": {"Ti1": "4 N at 2.13 Å, 2 Co at 2.91 Å and 12 Ti at 2.96 to 3.16 Å", "Ti2": "2 N at 2.14 Å (145° apart), 2 Co at 2.38 Å and 10 Ti (4 at 2.91, 2 at 3.00 and 4 at 3.16 Å)", "Ti3": "3 N (1 at 2.08 and 2 at 2.09 Å), 2 Co at 2.46 Å and 10 Ti at 2.82 to 3.04 Å", "Co": "8 Ti (2 at 2.38, 4 at 2.46 and 2 at 2.91 Å)", "N": "6 Ti at 2.08 to 2.14 Å [NTi₆ octahedron, angles 85 to 96°]"}, "shortest_distances_of_other_pairs_Å": {"Co–Co": 3.0}, "lowest_mixture_of_other_formulas": [{"formula": "Ti6N5", "space_group": "C2/m", "share_of_atoms": 0.393, "formation_energy_eV_per_atom": -1.854, "structure_is_from": "Alexandria"}, {"formula": "Ti2N", "space_group": "P4_2/mnm", "share_of_atoms": 0.321, "formation_energy_eV_per_atom": -1.458, "structure_is_from": "the Materials Project"}, {"formula": "TiCo", "space_group": "Pm-3m", "share_of_atoms": 0.286, "formation_energy_eV_per_atom": -0.408, "structure_is_from": "the Materials Project"}], "energy_above_that_mixture_meV_per_atom": 21}, "notes_on_the_results": {"notes": ["Through its 4 N, Ti1 shares edges with 4 Ti, and corners with 12 Ti (Ti–N–Ti 93 to 178°). Through its 2 N, Ti2 shares corners with 10 Ti (Ti–N–Ti 87 to 168°). Through its 3 N, Ti3 shares edges with 3 Ti, and corners with 9 Ti (Ti–N–Ti 87 to 178°). That count leaves out Co.", "The formation energy is relative to ω-Ti (lower in r²SCAN than its usual form), ferromagnetic fcc Co (lower in r²SCAN than its usual form) and N₂ molecules.", "The relaxed crystal is itself among the listed phases, one from Alexandria."]}, "run_times": {"relaxation_and_ground_state": ["The learned potential PET-OMat, first guess at the structure, which DFT may not use (14 atoms): 11 s on 4 vCPUs (AMD EPYC).", "r²SCAN single point, 2 runs (14 atoms): 18 s (80 k-points, spin-polarised) and 18 s (324 k-points, light settings) on 4 vCPUs (AMD EPYC).", "r²SCAN single point, 11 runs (spin-polarised): from 14 s (14 atoms, 324 k-points, light settings) to 97 s (28 atoms, 288 k-points) on 16 vCPUs, summing to 6.7 min.", "r²SCAN relaxation (14 atoms, 240 k-points, spin-polarised, 6 steps): 30 s on 16 vCPUs (AMD EPYC).", "r²SCAN single point (28 atoms, 160 k-points, spin-polarised, light settings): 1.9 min on 32 vCPUs (AMD EPYC).", "r²SCAN single point, 3 runs (spin-polarised, light settings): from 3.4 min (56 atoms, 80 k-points) to 3.7 min (28 atoms, 162 k-points) on 16 vCPUs (AMD EPYC), summing to 11 min.", "r²SCAN single point with band energies (28 atoms, 288 k-points, bands at 156 k-points, spin-polarised): 91 s on 16 vCPUs (AMD EPYC).", "Together these used 6.2 vCPU-hours."]}}